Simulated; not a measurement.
{"capacitor": "A film of polar (Pca2₁) HfO₂ (001), 8 cation planes thick, at the polar bulk's lattice, between VO₂-ended SrVO₃(001) electrodes", "model": "It's a periodic stack at 0 K, which starts as one domain with abrupt, coherent interfaces, though the search may move their outermost anions. One slab of the electrode joins the film's top to the next image's bottom, which shorts the capacitor. The cell's area is 26.2 Å², each plane has 2 of the film's cations, and the electrodes are strained onto it. Unless a change is named, the film starts stoichiometric, with each face ending in half of a plane of O, one for each outermost cation. Polarisation is counted from the cubic fluorite's, with every O kept between its two planes of cations.", "method": "Plane-wave PAW DFT in VASP 6.6.1 at 520 eV, with 6 irreducible k-points, Gaussian smearing of 0.15 eV and no spin. For each face the learned potential PET-MAD proposed structures, from a basin-hopping search of the registry and the outermost atoms' places, at one orientation of the electrode. Where it found several low ones, they were ranked by three DFT steps each, in a film of 6 cation planes whose middle was held as in the bulk. The whole stack's atoms and its third cell vector were then relaxed in r²SCAN+rVV10, with PET-MAD proposing the steps. Every other method is a single point on that structure. A barrier is the distance from the Fermi level to the film's band edge, extrapolated to its outermost cations along the straight line of the electrostatic potential at its middle's atoms, whose slope is the field. In a polar (001) fluorite that line is fitted with a tail from each face, which falls to 31% a plane, so its field is the one that the middle would have without the faces' distortions. r²SCAN+rVV10's edges are those of a crystal that repeats the film's middle, on a Γ-centred mesh and without spin–orbit coupling. Each other method's edges are those, moved by its difference from r²SCAN+rVV10 in the bulk. r²SCAN+rVV10, PBEsol, LDA and RPBE, whose gaps are too small, are each self-consistent in the whole stack. The values with HSE06's edges keep r²SCAN+rVV10's potential and Fermi level in the stack. The polarisation is the Berry phase of the crystal that repeats the middle, and the displacement field adds the electrons' response to the film's field, by PBEsol's optical permittivity. A layer's offset is null where it lacks a fifth or more of the bulk's anions. A contact is a pair within 1.2 times the sum of its covalent radii, and isn't a bond where anions lie between two metals.", "known_errors": "These ideal interfaces miss our marks against measured ones, which are rough, oxidised and full of defects. Our 52 barriers with HSE06's edges are a mean of 0.6 eV (28%) off, counting three that we couldn't calculate as wholly wrong, and their changes between electrodes 0.47 eV (94%), with 71% of signs right. In GaN the Fermi level always came out too near the valence band, by up to 1.2 eV. In our own tests, HSE06 in the whole stack differed from its edges alone by a mean of 0.15 eV, and by up to 0.7 (25%). An electrode twice as thick moved two stacks' barriers by up to 0.07 eV (3%), and Quantum ESPRESSO matched VASP's PBEsol barriers to a mean of 0.01 eV (under 1%). The barriers' changes on switching also miss our mark. Eight are a mean of 0.7 eV (130%) from measured ones, which is worse than guessing no change. SrRuO₃'s screening length on BaTiO₃ is 2.1 and 3.4 times two measured ones. An electrode twice as thick moved two stacks' changes by 0.05 eV (14 and 10%). Faces of nearly the same energy can have very different barriers, and the search can miss a lower one. Between HfO₂, Hf₀.₅Zr₀.₅O₂ and ZrO₂ on one electrode, beyond the usual shift between those films, 30% of the barriers differed by over 0.25 eV (14% of their mean), and the worst by 2.5 eV, which can reverse the change on switching. So such a difference may come from the face that was found, and not from the film or electrode.", "numerical_checks": "The relaxation took 7 DFT points, and left a largest force of 0.042 eV/Å. With the faces' tails fitted, r²SCAN+rVV10's voltage across the film, as the top's barrier less the bottom's, is 0.85 V, where a plain line gives 0.60. A single point with spin ended with moments of up to 1.36 µB, on V, and an energy 1.560 eV a cell lower. A finer k-mesh moves PBEsol's barriers by up to 0.024 eV (0.6% of its gap), and the voltage across the film from 0.819 to 0.818 V (by 0%). Spin moves r²SCAN+rVV10's barriers by up to 0.629 eV (12.7% of its gap), and the voltage across the film from 0.855 to 0.970 V (by 13%).", "doubts": ["The electrode is strained by up to 7.2%."], "the_film's_bulk": {"lattice": "stress-free", "atoms_in_its_cell": 12, "that_cell's_r²SCAN+rVV10_edges_A": [5.221, 5.012, 5.035], "angles_deg": [90.0, 90.0, 90.0], "gaps_eV": {"r²SCAN+rVV10": 4.95, "PBEsol": 4.36, "LDA": 4.28, "RPBE": 4.54, "TASK": 5.82, "HSE06": 6.12}, "the_polar_phase's_r²SCAN+rVV10_polarisation_across_the_film_uC_per_cm2": 54.8, "its_PBEsol_optical_permittivity": 5.0}, "the_electrodes": {"crystal": "cubic perovskite SrVO₃", "face": "VO₂-ended SrVO₃(001)", "r²SCAN+rVV10_bulk_a_b_c_A": [3.82, 3.82, 3.82], "principal_strains_to_fit_the_film_percent": [-3.3, -7.2], "atomic_planes": 7, "atoms_in_its_first_plane": {"O": 4, "V": 2}}, "on_switching": {"about": "The downward state is the upward one inverted. Each polarity has its own lowest interfaces, so these include any change in their bonding or registry, which a real electrode may not follow. The effective screening length is ε₀ times the barrier's change over the displacement field's, and is negative where that bonding outweighs the imperfect screening.", "either_electrode": {"electron_barrier_with_the_polarisation_pointing_away_less_towards_it_eV": {"r²SCAN+rVV10": -0.85, "PBEsol": -0.82, "LDA": -0.81, "RPBE": -0.83, "the_methods_agree_in_sign": "yes", "PBEsol_on_a_finer_k-mesh": -0.82, "r²SCAN+rVV10_with_spin": -0.97}, "r²SCAN+rVV10_effective_screening_length_A": -0.059}}, "polarised_upwards": {"outcome": "It stays polar, with 113% of the bulk's polarisation across its middle.", "between_the_outermost_cation_planes_A": 17.45, "barriers_at_the_bottom_and_top_eV": {"HSE06's edges on r²SCAN+rVV10's line-up": {"for_electrons": [2.82, 3.67], "for_holes": [3.36, 2.5]}, "r²SCAN+rVV10": {"for_electrons": [2.39, 3.25], "for_holes": [2.61, 1.75]}, "PBEsol": {"for_electrons": [2.09, 2.91], "for_holes": [2.33, 1.51]}, "LDA": {"for_electrons": [2.04, 2.85], "for_holes": [2.29, 1.49]}, "RPBE": {"for_electrons": [2.22, 3.06], "for_holes": [2.38, 1.54]}, "PBEsol_on_a_finer_k-mesh": {"for_electrons": [2.11, 2.93], "for_holes": [2.3, 1.49]}, "r²SCAN+rVV10_with_spin": {"for_electrons": [2.91, 3.88], "for_holes": [2.09, 1.12]}}, "upward_field_in_the_film_MV_per_cm": {"r²SCAN+rVV10": 4.9, "PBEsol": 4.7, "LDA": 4.6, "RPBE": 4.8}, "r²SCAN+rVV10_in_the_middle": {"upward_polarisation_of_its_structure_at_no_field_uC_per_cm2": 61.7, "upward_displacement_field_uC_per_cm2": 63.9, "strain_across_the_film_percent": -0.3}, "r²SCAN+rVV10_cation_planes_from_the_bottom": {"height_A": [0.0, 2.5, 5.02, 7.54, 10.05, 12.56, 15.04, 17.45], "cations'_offset_above_their_layer's_anions_A": [null, 0.31, 0.32, 0.32, 0.32, 0.33, 0.35, null], "that_offset_in_the_bulk_A": [0.29, 0.29, 0.29, 0.29, 0.29, 0.29, 0.29, 0.29], "states_at_the_Fermi_level_per_eV_and_cation": [0.043, 0.0018, 0.00016, 1.4e-05, 3.2e-05, 0.00036, 0.007, 0.062], "cations'_mean_Bader_charge_e": [2.65, 2.66, 2.66, 2.66, 2.66, 2.66, 2.67, 2.64]}, "r²SCAN+rVV10_interfaces": {"bottom": {"outermost_cations_to_the_electrode's_first_plane_A": 3.11, "that_plane's_buckling_A": 1.75, "outermost_non-metals'_heights_beyond_those_cations_A": {"O": [1.26, 1.28]}, "contacts_from_the_film_to_the_electrode": [{"pair": "O–V", "per_nm2": 7.6, "shortest_and_mean_A": [1.87, 1.87]}, {"pair": "Hf–O", "per_nm2": 3.8, "shortest_and_mean_A": [2.11, 2.11]}, {"pair": "Hf–V", "per_nm2": 15.3, "shortest_and_mean_A": [3.04, 3.6]}], "Bader_charge_of_the_electrode's_nearer_half_e_per_nm2": 1.77, "outermost_non-metals'_mean_Bader_charges_e": {"O": -1.21}, "search": "PET-MAD relaxed 192 structures, and DFT tried 4. In J/m² over the chosen one they had 0.00, 0.17, 0.09, 0.10 in r²SCAN+rVV10, roughly, and 0.00, 0.17, 0.19, 0.19 on PET-MAD."}, "top": {"outermost_cations_to_the_electrode's_first_plane_A": 1.9, "that_plane's_buckling_A": 0.66, "outermost_non-metals'_heights_beyond_those_cations_A": {"O": [0.11, 0.12]}, "contacts_from_the_film_to_the_electrode": [{"pair": "O–V", "per_nm2": 7.6, "shortest_and_mean_A": [1.99, 2.0]}, {"pair": "Hf–O", "per_nm2": 22.9, "shortest_and_mean_A": [2.24, 2.38]}, {"pair": "Hf–V", "per_nm2": 30.6, "shortest_and_mean_A": [2.99, 3.29]}, {"pair": "Hf–Sr", "per_nm2": 7.6, "shortest_and_mean_A": [4.14, 4.16]}], "Bader_charge_of_the_electrode's_nearer_half_e_per_nm2": -3.49, "outermost_non-metals'_mean_Bader_charges_e": {"O": -1.28}, "search": "PET-MAD relaxed 192 structures, and DFT tried 2. In J/m² over the chosen one they had 0.00, 0.31 in r²SCAN+rVV10, roughly, and 0.00, 0.19 on PET-MAD."}}, "r²SCAN+rVV10_structure": {"formula": "O54Hf16V8Sr6", "cell_A": [[0.0, 5.012, 0.0], [-5.221, 0.0, 0.0], [0.035, 1.347, 35.433]], "atoms_x_y_z_A": "V -2.85 1.14 -8.10; O -1.77 2.60 -7.90; O -4.33 2.17 -7.87; O -3.93 4.71 -7.80; O -1.36 0.12 -7.74; V -0.24 3.63 -7.73; O -0.23 3.54 -5.95; Sr -2.81 3.69 -5.78; Sr -0.20 1.08 -5.51; O -2.81 1.43 -5.06; O -4.14 4.63 -3.71; O -1.49 4.63 -3.69; V -2.81 0.73 -3.40; O -0.20 2.16 -3.22; V -0.20 3.70 -2.67; O -2.82 1.61 -1.96; O -4.20 3.95 -1.28; O -1.42 3.90 -1.26; Hf -2.77 2.68 -0.14; Hf -0.17 4.89 0.14; O -4.51 1.66 0.57; O -1.90 0.98 0.66; O -3.83 3.99 1.24; O -1.26 3.55 1.26; Hf -5.03 2.59 2.49; Hf -2.43 4.95 2.51; O -0.65 0.86 3.12; O -3.29 1.64 3.17; O -3.98 3.97 3.74; O -1.36 3.55 3.75; Hf -0.16 4.92 5.02; Hf -2.78 2.61 5.03; O -1.93 0.88 5.65; O -4.55 1.64 5.66; O -3.85 3.99 6.27; O -1.24 3.56 6.27; Hf -2.43 4.93 7.54; Hf -5.04 2.61 7.54; O -3.27 1.65 8.16; O -0.67 0.88 8.17; O -3.97 3.99 8.78; O -1.37 3.56 8.78; Hf -2.78 2.61 10.05; Hf -0.17 4.93 10.05; O -4.56 1.67 10.66; O -1.95 0.87 10.66; O -3.85 4.00 11.30; O -1.24 3.55 11.30; Hf -2.43 4.94 12.56; Hf -5.04 2.61 12.56; O -3.24 1.70 13.12; O -0.63 0.84 13.13; O -3.95 4.01 13.82; O -1.34 3.54 13.82; Hf -2.79 2.60 15.04; Hf -0.18 4.95 15.04; O -4.66 1.78 15.47; O -2.05 0.76 15.47; O -1.29 3.51 16.33; O -3.90 4.03 16.34; Hf -5.02 2.57 17.44; Hf -2.41 4.97 17.45; O -0.43 0.63 17.56; O -3.04 1.91 17.57; O -1.20 3.47 18.95; O -3.80 4.10 18.99; V -2.84 2.46 19.47; V -0.22 0.08 19.48; O -4.46 1.62 19.59; O -1.84 0.93 19.61; O -0.20 4.87 21.38; O -2.82 2.62 21.44; Sr -2.91 0.02 21.56; Sr -0.29 2.46 21.59; V -2.84 2.50 23.43; O -1.68 1.08 23.45; O -4.30 1.38 23.46; O -4.00 3.89 23.56; O -1.38 3.59 23.57; V -0.23 4.99 23.60; Sr -2.83 4.98 25.50; O -2.82 2.44 25.52; O -0.22 0.03 25.53; Sr -0.21 2.50 25.55"}}, "notes_on_the_results": {"doubts": ["In this stack, the bottom electrode's plane 1, counted from the film, rearranged, with atoms 0.9 Å (rms) from its crystal's sites.", "In this stack, the top electrode's plane 1, counted from the film, rearranged, with atoms 0.5 Å (rms) from its crystal's sites.", "In this stack, spin moves r²SCAN+rVV10's barriers by up to 0.629 eV (12.7% of its gap), and the voltage across the film from 0.855 to 0.970 V (by 13%)."]}, "run_times": ["r²SCAN+rVV10 relaxation of the film's bulk crystal in VASP (12 atoms): 678 s on 32 vCPUs (AMD EPYC).", "r²SCAN+rVV10, PBEsol, LDA, RPBE, TASK band edges of the film's bulk crystal in VASP (12 atoms): 100 s on 32 vCPUs (AMD EPYC).", "HSE06 band edges of the film's bulk crystal in VASP (12 atoms): 1,671 s on 32 vCPUs (AMD EPYC).", "r²SCAN+rVV10 Berry phases and PBEsol optical permittivity of the film's bulk crystal in VASP (12 atoms): 1,045 s on 32 vCPUs (AMD EPYC).", "r²SCAN+rVV10 relaxation of an electrode's bulk crystal in VASP (5 atoms): 609 s on 16 vCPUs (AMD EPYC).", "search for an interface's structure with the learned potential PET-MAD, 2 runs (60 atoms): 410 to 491 s each on 32 vCPUs (AMD EPYC).", "first relaxation of a capacitor with the learned potential PET-MAD, 6 runs (72 to 84 atoms): 10 to 14 s each on 8 vCPUs (AMD EPYC).", "r²SCAN+rVV10 relaxation of a capacitor in VASP, with steps from PET-MAD, 6 runs (72 to 84 atoms): 1,444 to 2,403 s each on 32 vCPUs (AMD EPYC, Intel Xeon).", "r²SCAN+rVV10 single point of a capacitor in VASP, with Bader charges by critic2 (84 atoms): 822 s on 32 vCPUs (AMD EPYC).", "PBEsol, LDA, RPBE single points of a capacitor in VASP (84 atoms): 850 s on 32 vCPUs (AMD EPYC).", "PBEsol single point of a capacitor in VASP (84 atoms): 657 s on 32 vCPUs (AMD EPYC).", "r²SCAN+rVV10 single point of a capacitor with spin in VASP (84 atoms): 1,309 s on 32 vCPUs (AMD EPYC).", "single points of a capacitor in VASP, with no result: 691 s on 32 vCPUs (Intel Xeon).", "r²SCAN+rVV10 band edges and Berry phase of a crystal that repeats the film's middle in VASP (12 atoms): 58 s on 32 vCPUs (Intel Xeon)."]}